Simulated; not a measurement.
{"formula": "Nb2Ir2GaBi", "space_group": "I-42d", "property": "electric field gradients and quadrupole couplings", "method": {"name": "r²SCAN", "program": "dft", "known_error": "These runs use's own PAW data, which differ from the ground state's."}, "notes": ["Spin–orbit coupling is left out, which can move the gradients at and beside Ir and Bi. In our tests it moved some heavy elements' by next to nothing, and Bi's in Bi₂Se₃ by over half.", "The remaining notes are on the crystal's structure and ground state.", "In an intermetallic compound, boride, carbide or silicide of a transition metal, the gap in r²SCAN can be too wide as well as too narrow."], "caution": "Some of these results are doubtful; see the notes after them.", "structure": {"cell": {"a": 6.174, "c": 12.308}, "sites": [["Nb", "8c", 0, 0, 0.2432], ["Ir", "8d", 0.2352, 0.25, 0.125], ["Ga", "4a", 0, 0, 0], ["Bi", "4b", 0, 0, 0.5]], "relaxed_in": "r²SCAN", "starting_structure": "a calculated one from the Open Quantum Materials Database"}, "values": {"sites": {"Nb": {"Vzz_1e21_V_per_m2": -3.77, "asymmetry": 0.9, "isotope": "93Nb", "quadrupole_coupling_size_MHz": 29.1, "highest_NQR_line_MHz": 4.52}, "Ir": {"Vzz_1e21_V_per_m2": -16.9, "asymmetry": 0.77, "isotope": "191Ir", "quadrupole_coupling_size_MHz": 333, "highest_NQR_line_MHz": 182}, "Ga": {"Vzz_1e21_V_per_m2": -0.89, "asymmetry": 0.0, "isotope": "69Ga", "quadrupole_coupling_size_MHz": 3.66, "highest_NQR_line_MHz": 1.83}, "Bi": {"Vzz_1e21_V_per_m2": 3.72, "asymmetry": 0.0, "Vzz_axis": "along c", "isotope": "209Bi", "quadrupole_coupling_size_MHz": 38.0, "highest_NQR_line_MHz": 6.33}}}, "ground_state": {"method": "r²SCAN", "program": "dft", "energy_above_hull_meV_per_atom": 30, "magnetic_order": "none"}, "notes_on_the_results": {"notes": ["The gradients are for atoms at rest. Vzz is the tensor's principal value of largest size. A coupling is the size of eQVzz/h, for the isotope's tabulated quadrupole moment Q (Stone, IAEA, INDC(NDS)-0833, 2021, and for Bi arXiv:2503.19488).", "By Löwdin's projections in the DFT code, Bi's p orbital along the axis of Vzz holds 1.17 electrons, and the two across it 1.16 each on average. These counts move charge from anions to cations, so they compare only between sites with like neighbours, and to about 0.03 electron. In our tests an imbalance of under 0.2 electron followed the gradient poorly.", "The gradient at Ir is less sure than the known error says.", "Where the asymmetry is near 1, Vzz's sign and axis say little."]}, "run_times": {"this_property": ["r²SCAN single point with electric field gradients (12 atoms, 200 k-points): 48 s on 4 vCPUs (Intel Xeon).", "r²SCAN single point (12 atoms, 200 k-points): 41 s on 4 vCPUs (Intel Xeon).", "Together these used 5.9 vCPU-minutes."]}}